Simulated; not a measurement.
{"formula": "MgAg2Zn2", "space_group": "P4/mbm", "property": "electric field gradients and quadrupole couplings", "method": {"name": "r²SCAN", "program": "dft", "known_error": "In our tests on 74 crystals, 83 quadrupole couplings of various elements lay typically 10% from the measured ones, and within 25% four times in five, though small ones can be far off."}, "notes": ["The gradients are for atoms at rest. Vzz is the tensor's principal value of largest size. A coupling is the size of eQVzz/h, for the isotope's tabulated quadrupole moment Q (Stone, IAEA, INDC(NDS)-0833, 2021)."], "caution": "Some of these results are doubtful; see the notes after them.", "values": {"sites": {"Mg": {"Vzz_1e21_V_per_m2": 1.24, "asymmetry": 0.0, "isotope": "25Mg", "quadrupole_coupling_size_MHz": 5.95, "highest_NQR_line_MHz": 1.78}, "Ag": {"Vzz_1e21_V_per_m2": 4.56, "asymmetry": 0.14}, "Zn": {"Vzz_1e21_V_per_m2": 2.61, "asymmetry": 0.22, "Vzz_axis": "at right angles to c", "isotope": "67Zn", "quadrupole_coupling_size_MHz": 7.7, "highest_NQR_line_MHz": 2.29}}}, "structure": {"cell": {"a": 7.385, "c": 3.097}, "sites": [["Mg", "2a", 0, 0, 0], ["Ag", "4g", 0.1394, 0.6394, 0], ["Zn", "4h", 0.3409, 0.8409, 0.5]], "relaxed_in": "r²SCAN", "starting_structure": "a calculated one from the Alexandria database"}, "ground_state": {"method": "r²SCAN", "program": "dft", "energy_above_hull_meV_per_atom": 82, "magnetic_order": "none"}, "notes_on_the_results": {"notes": ["At Mg and Ag, a coarser mesh of k-points may change the gradient by up to a quarter, or by 0.04 × 10²¹ V/m² where it is small."]}, "run_times": {"this_property": ["r²SCAN single point with electric field gradients (10 atoms, 2,304 k-points): 25 s on 16 vCPUs (Intel Xeon).", "r²SCAN single point with electric field gradients (10 atoms, 1,100 k-points): 41 s on 4 vCPUs (Intel Xeon).", "Together these used 9.4 vCPU-minutes."]}}